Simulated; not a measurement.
{"formula": "CaCo3Ge2", "space_group": "P6/mmm", "property": "orbital make-up of the electronic states", "method": {"name": "r²SCAN, with Löwdin's projections of the states", "program": "our DFT code", "known_error": "In our tests on 61 crystals, our DFT code and VASP agreed within 0.05 eV on a centre and 1 point on a share nine times in ten, but another choice of orbitals often changes a share by 10 to 60% of itself, and typically moves a centre by 0.1 eV, or by 0.3 for an early metal's d and 0.7 for a metal's p."}, "notes": ["Our DFT code projects the states on free atoms' orbitals, made orthogonal by Löwdin's method, and our own script averages over energy, so counts and shares are approximate.", "A shell's centre is the mean energy of the middle 80% of its filled states, over all its element's atoms, and its marks are the means around their 10% and 90% points. Its count includes its share of the bonds, so a formally empty shell has one too.", "Energies are from the Fermi level, and states are counted down to −12 eV, or −17 for Ge 4s and Ge 4p. A shell may have gaps between its marks, so its centre is a mean and needn't be a level. Weight in a distant band can pull a mark far out, and the centre too.", "Densities of states are of both spins, and are converged to about 5%, except beside narrow peaks and in dips. Those at the Fermi level are averaged over about 0.1 eV, so beside a steep edge they take in its tail.", "The rest of the states lies in shells that aren't named, such as most elements' outer s, or in no orbital, as between the atoms. Most metals' empty p shells aren't projected on, so their neighbours' counts and shares take in part of that weight.", "The empty d shell of Ca is projected on for the shares, and not for the counts.", "The d shell of Ca is wide enough to take in part of the neighbours' states, so its weight at the Fermi level can be too high.", "The remaining notes are on the crystal's structure and ground state.", "r²SCAN puts the magnetic metals Cr, Fe and Co too low in energy beside many of their compounds, so one that has been made can seem unstable, most of all where that element is among its competing phases.", "r²SCAN can give a metal moments that are too large, or that the real one lacks, and can choose the wrong order."], "structure": {"cell": {"a": 5.254, "c": 3.703}, "sites": [["Ca", "1a", 0, 0, 0], ["Co", "3g", 0.5, 0, 0.5], ["Ge", "2c", "1/3", "2/3", 0]], "relaxed_in": "r²SCAN", "starting_structure": "a calculated one from the Alexandria database"}, "values": {"filled_shells": {"Co 3d": {"electrons_per_atom": 8.0, "centre_eV": -2.02, "lower_mark_eV": -3.9, "upper_mark_eV": -0.6}, "Ge 4s": {"electrons_per_atom": 1.5, "centre_eV": -9.5, "lower_mark_eV": -11.4, "upper_mark_eV": -4.7}, "Ge 4p": {"electrons_per_atom": 3.2, "centre_eV": -3.93, "lower_mark_eV": -6.8, "upper_mark_eV": -1.2}}, "states_at_the_fermi_level_per_eV_per_atom": 0.42, "mean_states_per_eV_per_atom_in_ranges_from_the_fermi_level": {"−1.5 to 0 eV": 1.05, "−0.3 to 0 eV": 0.55, "0 to 0.3 eV": 0.51, "0 to 1.5 eV": 0.62}, "shares_at_the_fermi_level_percent": {"Co 3d": 70, "Ge 4p": 12, "Ca 3d": 7, "Ge 4s": 2, "the rest": 9}, "states_at_the_fermi_level_per_eV_per_atom_of_its_element": {"Ca 3d": 0.18, "Co 3d": 0.59, "Ge 4s": 0.021, "Ge 4p": 0.15}}, "ground_state": {"method": "r²SCAN", "program": "our DFT code", "energy_above_hull_meV_per_atom": 140, "magnetic_order": "antiferromagnetic"}, "notes_on_the_results": {"notes": ["Within 1.5 eV of the Fermi level the density of states, per eV and atom and averaged over about 0.1 eV, is highest (1.76) at the lower end of that range. Within 1.5 eV of the Fermi level it is lowest (0.38) at +1.05 eV."]}, "run_times": {"this_property": ["Our DFT code, r²SCAN single point with density of states, 2 runs (12 atoms, 320 k-points, 2,025-point k-mesh for the density of states, spin-polarised): 29 to 30 s each on 16 vCPUs (Intel Xeon).", "Of these, the runs added for the analysis of the shells (methods run: r²SCAN) used 8.0 vCPU-minutes.", "Of these, the runs added for the analysis of the Fermi level (methods run: r²SCAN) used 7.7 vCPU-minutes.", "A calculation may also rest on runs that weren't added for it."]}}